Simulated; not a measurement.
{"formula": "Sr2LaYS4", "space_group": "P2/m", "property": "band gap", "method": {"name": "HSE06, without phonons or spin–orbit coupling", "program": "dft", "known_error": "In our tests HSE06 closed several narrow gaps, of up to 0.3 eV, and an optical one of 0.75 eV. A zero can also be false where the real crystal has a lower symmetry."}, "notes": ["The calculation keeps the crystal's symmetry, so it could miss a gap that needs orbitals or charges to order, or atoms to pair."], "values": {"band_gap_eV": 0.0}, "structure": {"cell": {"a": 7.109, "b": 4.095, "c": 7.211, "beta": 109.11}, "sites": [["Sr", "1a", 0, 0, 0], ["Sr", "1e", 0.5, 0.5, 0], ["La", "1f", 0, 0.5, 0.5], ["Y", "1g", 0.5, 0, 0.5], ["S", "2m", 0.2574, 0, 0.7411], ["S", "2n", 0.2646, 0.5, 0.2656]], "relaxed_in": "r²SCAN+rVV10", "starting_structure": "a calculated one from the Alexandria database"}, "ground_state": {"method": "r²SCAN+rVV10", "program": "dft", "energy_above_hull_meV_per_atom": 53, "band_gap_eV": 0.0, "magnetic_order": "none"}, "run_times": {"this_property": ["HSE06 single point with band energies (8 atoms, 80 k-points, bands at 9 k-points): 17 s on 16 vCPUs (AMD EPYC)."]}}